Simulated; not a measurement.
{"formula": "RuSi2", "space_group": "Cmce", "property": "Seebeck coefficient against doping and temperature", "of": {"carriers": "electrons"}, "method": {"name": "Boltzmann equation at a constant relaxation time, on r²SCAN's bands with spin–orbit coupling", "program": "The DFT code and BoltzTraP2 26.3.1", "known_error": "In our tests on 18 doped crystals with gaps under 1 eV in r²SCAN, it missed 76 measured coefficients by 24 μV/K in the median, and nine in ten by under 100. Our checks add no k-points between the lines that a note describes, so a value can occasionally be off by several times what they show, above all where many bands cross near an edge, as in a supercell."}, "notes": ["In an intermetallic compound of a transition metal, HSE06 can make the gap far too wide.", "Each mass is that of one parabolic band with as many electrons and the same conductivity or Seebeck coefficient. Those are of the electrons alone, and count the undoped crystal's own among them.", "The values without an axis are for grains of all orientations side by side.", "While one sign of carrier conducts, the coefficient depends on how the relaxation time changes with energy, and not on its length. The second set of values has scattering in proportion to the density of states, which in doped crystals missed measurements by more, nearly always falling short, and sometimes had the wrong sign.", "Doping only moves the Fermi level in the static crystal's bands, which is crude at 10²¹ per cm³. Phonon drag and polarons are left out, and whether the crystal can be so doped or so heated isn't calculated.", "The remaining notes are on the crystal's structure and ground state.", "In an intermetallic compound, boride, carbide or silicide of a transition metal, the gap in r²SCAN can be too wide as well as too narrow."], "caution": "Some of these results are doubtful; see the notes after them.", "structure": {"cell": {"a": 10.136, "b": 8.071, "c": 8.172}, "sites": [["Ru", "8d", 0.2148, 0, 0], ["Ru", "8f", 0, 0.1887, 0.1829], ["Si", "16g", 0.1269, 0.0508, 0.7248], ["Si", "16g", 0.1277, 0.2227, 0.4441]], "relaxed_in": "r²SCAN", "starting_structure": "a calculated one from the Materials Project"}, "values": {"net_doping_per_cm3": [1e+18, 1e+19, 1e+20, 1e+21], "seebeck_coefficient_microvolt_per_K": {"300 K": [-625, -431, -264, -126], "600 K": [-758, -571, -375, -192], "900 K": [196, -549, -424, -232]}, "seebeck_coefficient_with_scattering_by_density_of_states_microvolt_per_K": {"300 K": [-456, -261, -85, -17], "600 K": [-319, -414, -225, -78], "900 K": [443, 338, -275, -138]}, "seebeck_coefficient_by_axis_microvolt_per_K": {"a": {"300 K": [-595, -402, -234, -97], "600 K": [-722, -541, -346, -167], "900 K": [313, -487, -410, -224]}, "b": {"300 K": [-644, -450, -282, -137], "600 K": [-770, -577, -380, -191], "900 K": [27, -576, -419, -223]}, "c": {"300 K": [-615, -422, -255, -126], "600 K": [-770, -591, -397, -222], "900 K": [301, -538, -456, -267]}}, "conductivity_over_relaxation_time_1e18_per_ohm_m_s": {"300 K": [0.021, 0.2, 1.8, 13], "600 K": [0.013, 0.13, 1.2, 11], "900 K": [0.055, 0.11, 1.0, 9.3]}, "conductivity_over_relaxation_time_by_axis_1e18_per_ohm_m_s": {"a": {"300 K": [0.019, 0.18, 1.6, 9.3], "600 K": [0.0089, 0.088, 0.85, 6.8], "900 K": [0.054, 0.07, 0.62, 5.6]}, "b": {"300 K": [0.033, 0.33, 3.0, 25], "600 K": [0.023, 0.23, 2.2, 20], "900 K": [0.066, 0.19, 1.8, 17]}, "c": {"300 K": [0.01, 0.1, 0.87, 5.9], "600 K": [0.0064, 0.063, 0.62, 5.6], "900 K": [0.046, 0.063, 0.57, 5.6]}}, "undoped_seebeck_coefficient_microvolt_per_K": {"600 K": 532, "900 K": 366}, "undoped_seebeck_coefficient_with_scattering_by_density_of_states_microvolt_per_K": {"600 K": 630, "900 K": 398}, "undoped_seebeck_coefficient_by_axis_microvolt_per_K": {"a": {"600 K": 590, "900 K": 407}, "b": {"600 K": 406, "900 K": 286}, "c": {"600 K": 603, "900 K": 413}}, "undoped_conductivity_over_relaxation_time_1e18_per_ohm_m_s": {"600 K": 0.0033, "900 K": 0.081}, "undoped_conductivity_over_relaxation_time_by_axis_1e18_per_ohm_m_s": {"a": {"600 K": 0.0037, "900 K": 0.085}, "b": {"600 K": 0.0033, "900 K": 0.086}, "c": {"600 K": 0.0029, "900 K": 0.072}}, "undoped_carriers_of_each_sign_per_cm3": {"600 K": 2.4e+16, "900 K": 8e+17}, "fermi_level_above_the_conduction_band_bottom_eV": {"300 K": [-0.1, -0.04, 0.02, 0.1], "600 K": [-0.31, -0.19, -0.07, 0.07], "900 K": [-0.51, -0.36, -0.18, 0.01]}, "conductivity_mass_in_electron_masses": {"300 K": [1.4, 1.4, 1.6, 2.1], "600 K": [2.2, 2.2, 2.3, 2.6], "900 K": [2.8, 2.8, 2.8, 3.0]}, "seebeck_mass_in_electron_masses": {"300 K": [2.8, 2.9, 3.5, 4.8], "600 K": [4.2, 4.2, 4.3, 4.5], "900 K": [4.2, 4.2, 4.2, 4.2]}, "highest_power_factor_over_relaxation_time_1e10_W_per_m_K2_s": {"300 K": 22, "600 K": 40, "900 K": 50}, "doping_at_that_power_factor_per_cm3": {"300 K": 7e+20, "600 K": 1e+21, "900 K": 1e+21}, "seebeck_coefficient_at_that_power_factor_microvolt_per_K": {"300 K": -145, "600 K": -192, "900 K": -232}, "gap_of_these_bands_eV": 0.79}, "ground_state": {"method": "r²SCAN", "program": "dft", "energy_above_hull_meV_per_atom": 0, "magnetic_order": "none"}, "notes_on_the_results": {"notes": ["The undoped crystal's own electrons and holes change the coefficient by 10 μV/K or more up to 10¹⁸ per cm³ at 600 K and up to 10¹⁹ at 900 K, and the second set's often at heavier doping and lower temperature too. Those values, of which some even have their sign reversed, hang on the gap, and on giving electrons and holes the same relaxation time. HSE06 gives these bands a gap of 1.13 eV.", "The bands have a gap of 0.79 eV, against a gap of 0.78 eV without spin–orbit coupling.", "Within 0.3 eV of their bottom, the conduction bands have minima at the zone-boundary point k = (1, 0, 0) (one valley), at a point near k = (0.5, 0, 0.35) (4 valleys, 0.06 eV higher), at a point near k = (0, 0.1, 0) (2 valleys, 0.06 eV higher), at a point near k = (0.47, 0, 0.5) (2 valleys, 0.09 eV higher) and further off at other points. Here k is in the reciprocal axes of the conventional cell. Valleys with a barrier of under 15 meV between them count as one. Where two bands cross, the interpolation can make the crossing look like a valley.", "The sums count the calculated bands' states within 1.2 eV of the band edges, with BoltzTraP2's limit on the Fermi function's argument (fd._FD_XMAX) set to 60. For the second set, our script finds the mean squared velocity at each energy in bins of 0.005 meV, on up to eight randomly shifted k-meshes.", "BoltzTraP2 interpolated the bands from 408 k-points that symmetry leaves distinct, and misses further points near the edges by about 3 meV. The crystal's lattice planes lie up to 8.2 Å apart, so each k-point near a band edge was put on a line of 16 across the zone, at right angles to those planes. As a check, the sums were repeated with lines of half as many, and with a Fourier series that is smoother from one line to the next, each time with other random shifts. That changes the given tables of Seebeck coefficients and conductivities by 4% or less, with a coefficient's size taken as at least 86 μV/K and at most 500.", "The undoped values hang on the gap, and the coefficient above all on the assumption that electrons and holes have the same relaxation time. At 600 K they hold only for a perfect crystal, since a real one's defects can outnumber so few carriers. At 300 K so few carriers cross the gap that they aren't given.", "The highest power factor is sought among the dopings of 10¹⁷ to 10²¹ per cm³ that give the coefficient the carriers' own sign, and leave the Fermi level within 0.5 eV of the gap. At 600 and 900 K it is still rising at one of those limits."]}, "run_times": {"this_property": ["r²SCAN+SOC single point with band energies (24 atoms, 60 k-points, bands at 32 k-points): 55 s on 4 vCPUs (AMD EPYC 9R45).", "r²SCAN+SOC single point with band energies (24 atoms, 60 k-points, bands at 108 k-points): 5 s on one H100 GPU.", "r²SCAN+SOC single point with band energies, 3 runs (24 atoms, 60 k-points): from 31 s (bands at 36 k-points) to 3.1 min (bands at 135 k-points) on 16 vCPUs, summing to 5.1 min.", "BoltzTraP2, band interpolation and Boltzmann transport, 3 runs (24 atoms, 17 bands): from 12 s (272 irreducible k-points) to 20 s (408 irreducible k-points) on 4 vCPUs (AMD EPYC), summing to 47 s.", "BoltzTraP2, band interpolation and search for valleys (24 atoms, 17 bands, 144 irreducible k-points): 2 s on 4 vCPUs (Intel Xeon).", "Together these used 89 vCPU-minutes and 5 s of an H100."]}}